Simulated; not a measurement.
{"formula": "Tl2TiO3", "space_group": "Pnma", "property": "surface energy and band edges", "of": {"face": "(1 0 1)", "termination": "Tl, with Tl at 0.35 Å and O at 0.78 Å beneath it as cut"}, "method": {"name": "r²SCAN on a slab, with HSE06 for the band edges that are marked so", "program": "dft", "known_error": "In our tests on ten faces, ionisation energies were on average 0.4 eV off in HSE06 and 0.8 in r²SCAN, and up to 1.1 and 1.7 too low (MgO), and seven faces' affinities 0.3 and 0.4 eV off on average, and up to 0.9 and 1.2; the surface energy is untested."}, "notes": ["The cut breaks 6.6 Tl–O (2.42 to 2.57 Å) bonds per nm², for the two new faces together.", "The slab is bare and stoichiometric. A learned potential (PET-OMat) chose its cut and starting positions, from which r²SCAN relaxed it, with its middle held. A reconstruction may have been missed.", "The remaining notes are on the crystal's structure and ground state.", "The gap in r²SCAN is typically 20 to 30% too narrow, by our tests.", "With spin–orbit coupling a gap in r²SCAN is usually too narrow, so it needn't be nearer the real one than the gap without."], "structure": {"cell": {"a": 12.559, "b": 3.793, "c": 9.744}, "sites": [["Tl", "4c", 0.1019, 0.25, 0.1393], ["Tl", "4c", 0.1538, 0.25, 0.7628], ["Ti", "4c", 0.4037, 0.25, 0.9645], ["O", "4c", 0.0546, 0.25, 0.4617], ["O", "4c", 0.3036, 0.25, 0.0937], ["O", "4c", 0.3448, 0.25, 0.7938]], "relaxed_in": "r²SCAN", "starting_structure": "a calculated one from the Materials Project", "slab": {"atoms": 72, "thickness_A": 23.1, "surface_cell": {"a": 3.79, "b": 15.9, "gamma": 90.0}}}, "values": {"surface_energy_J_per_m2": 0.2, "ionisation_energy_eV": 4.82, "electron_affinity_eV": 2.46, "ionisation_energy_hse06_eV": 5.07, "electron_affinity_hse06_eV": 2.25, "gap_at_face_eV": 2.36, "tensile_surface_stress_averaged_over_directions_N_per_m": 0.0, "outer_atoms_move_out_from_slab_middle_A": {"Tl": 0.02}}, "ground_state": {"method": "r²SCAN", "program": "dft", "energy_above_hull_meV_per_atom": 0, "magnetic_order": "none"}, "notes_on_the_results": {"notes": ["The values leave out spin–orbit coupling, which takes the crystal's gap from 2.36 to 2.26 eV, and can move both band edges."]}, "run_times": {"this_property": ["The learned potential PET-OMat, first guess at the structure, which DFT may not use (24 atoms): 17 s on 4 vCPUs (Intel Xeon).", "The learned potential PET-OMat, screening and relaxations of candidate slabs, 4 runs: from 66 s (at most 128 atoms, 1 face) to 11 min (at most 128 atoms, 13 faces) on 16 vCPUs (AMD EPYC), summing to 22 min.", "r²SCAN relaxation in a fixed cell, 2 runs (48 atoms, 10 k-points, cell with vacuum): 4.7 min (12 steps) and 7.1 min (22 steps) on 4 vCPUs (Intel Xeon).", "r²SCAN relaxation in a fixed cell, 3 runs (10 k-points, cell with vacuum): from 21 s (24 atoms, 8 steps) to 1.7 min (48 atoms, 14 steps) on 16 vCPUs (Intel Xeon), summing to 3.3 min.", "r²SCAN single point, 8 runs: from 17 s (24 atoms, 36 k-points) to 88 s (48 atoms, 12 k-points, cell with vacuum) on 4 vCPUs, summing to 5.3 min.", "r²SCAN single point, 2 runs (cell with vacuum): 28 s (48 atoms, 18 k-points) and 85 s (72 atoms, 12 k-points) on 16 vCPUs (Intel Xeon).", "r²SCAN single point with band energies, 2 runs (bands at 21 k-points, cell with vacuum): 78 s (72 atoms, 12 k-points) and 78 s (48 atoms, 18 k-points) on 16 vCPUs (Intel Xeon).", "r²SCAN single point with band energies, 2 runs (24 atoms, 24 k-points, bands at 1 k-point): 23 to 27 s each on 4 vCPUs (Intel Xeon).", "HSE06 single point with band energies (24 atoms, 24 k-points, bands at 2 k-points): 40 s on 16 vCPUs (AMD EPYC).", "HSE06 single point, 2 runs (cell with vacuum): 82 s (24 atoms, 8 k-points) and 2.4 min (48 atoms, 4 k-points) on 16 vCPUs (Intel Xeon).", "Together these used 10 vCPU-hours.", "These runs were for 3 cuts of its faces together."]}}